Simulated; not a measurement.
{"series": "the step X• + H₂O → X–OH + H (X is the site's own atom), at the dangling bonds in a stack of SiO₂ on Si(001) (model 2)", "what_changes": "the site", "about": "These values are gathered from the members' own records, and the series may have further members that aren't given here. A pair of members is compared in the methods that have both. The methods disagree on it if two put it in opposite orders, each by more than any stated margin, and it's otherwise too close to tell if one is within that margin. Signs are counted likewise. A percentage is null where the mean size is within the margin. Agreement between methods doesn't show that they're right.", "quantities": [{"quantity": "the reverse barrier, in eV", "methods_and_checks": ["Plane-wave PAW DFT, with waves that fade out about a cutoff of 510 eV and end at 561, the one k-point (¼, ¼, ¼) and 0.01 eV of Gaussian smearing. A learned potential proposed each route, and r²SCAN and HSE06 each relaxed its ends and its elastic band, unless a member's note says otherwise. The other hybrids are single points on HSE06's path, and the other functionals on r²SCAN's. Each member has its own lowest route, so the partner atoms can differ, as well as what the series changes. A route has a start and an end. Each is this route's own local minimum, with the reactants or the products side by side, and their lowest form can lie well under it. A site alone was relaxed once from the clean stack's structure, with no search for lower forms. Against 10 measured activation energies of H₂'s reaction with dangling bonds and of the H's loss, with zero-point terms, HSE06 was 0.35 eV off on average (16% of their size). That missed our marks, but beat predicting no change between like cases. The others' mean misses were: HISS 0.36 eV (17%), r²SCAN 0.39 eV (18%). At the Si and Ge of a channel, its barriers counted from H₂ in the gas were on average 0.33 eV too low (21%), and its energies to free an H atom 0.48 eV too high (18%). Some of the measured barriers count from H₂ dissolved in the oxide, which could move that first error by 0.1 eV (6%) either way. Those are all in Si, SiGe, SiC or SiO₂, and no other material's, passivant's or step's energy was checked."], "members": [{"member": "a dangling bond on Si, backed by three O, at H141, 2.6 Å into the amorphous SiO₂ from interface 1, Si(001) under SiO₂", "note": "In HSE06 and r²SCAN the step between the relaxed ends differs from its name, as Si140–O258 is bonded at both ends. In r²SCAN another route's end, with the products placed otherwise, lies 0.13 eV under this one's, so the barrier from there is that much higher.", "HSE06": 0.97, "HISS": 1.22, "LC-ωPBE": 1.26, "r²SCAN": 0.84, "r²SCAN+rVV10": 0.83}, {"member": "a dangling bond on Si, backed by three Si (a model of the Pb1 centre), at H139, 1.1 Å into the Si from interface 2, Si(001) under SiO₂", "note": "In HSE06 and r²SCAN the H that is given off ends bonded to Si169, and not as a free atom.", "HSE06": 0.72, "HISS": 0.89, "LC-ωPBE": 0.94, "r²SCAN": 0.72, "r²SCAN+rVV10": 0.7, "RPBE": 0.56}, {"member": "a dangling bond on Si, backed by two O and one Si, at H134, 0.9 Å into the amorphous SiO₂ from interface 1, Si(001) under SiO₂", "note": "In HSE06 and r²SCAN the step between the relaxed ends differs from its name, as Si133–O256 also breaks and Si120–O256 also forms.", "HSE06": 0.65, "HISS": 0.85, "LC-ωPBE": 0.99, "r²SCAN": 0.53, "r²SCAN+rVV10": 0.53, "RPBE": 0.4}], "agreement": {"margin": 0.05, "all methods": {"on_each_member's_sign": {"agree": 3, "disagree": 0}, "on_each_pair's_order": {"agree": 2, "disagree": 0, "too_close_to_tell": 1}}, "HISS against HSE06": {"on_each_member's_sign": {"agree": 3, "disagree": 0}, "on_each_pair's_order": {"agree": 2, "disagree": 0, "too_close_to_tell": 1}, "mean_difference": 0.207, "mean_absolute_difference_as_percent_of_the_mean_size": 26.5, "mean_absolute_difference_in_changes_between_members_as_percent_of_their_mean_size": 25.0}, "LC-ωPBE against HSE06": {"on_each_member's_sign": {"agree": 3, "disagree": 0}, "on_each_pair's_order": {"agree": 2, "disagree": 0, "too_close_to_tell": 1}, "mean_difference": 0.283, "mean_absolute_difference_as_percent_of_the_mean_size": 36.3, "mean_absolute_difference_in_changes_between_members_as_percent_of_their_mean_size": 37.5}, "r²SCAN against HSE06": {"on_each_member's_sign": {"agree": 3, "disagree": 0}, "on_each_pair's_order": {"agree": 3, "disagree": 0}, "mean_difference": -0.0833, "mean_absolute_difference_as_percent_of_the_mean_size": 10.7, "mean_absolute_difference_in_changes_between_members_as_percent_of_their_mean_size": 40.6}, "r²SCAN+rVV10 against HSE06": {"on_each_member's_sign": {"agree": 3, "disagree": 0}, "on_each_pair's_order": {"agree": 3, "disagree": 0}, "mean_difference": -0.0933, "mean_absolute_difference_as_percent_of_the_mean_size": 12.0, "mean_absolute_difference_in_changes_between_members_as_percent_of_their_mean_size": 37.5}, "RPBE against HSE06": {"on_each_member's_sign": {"agree": 2, "disagree": 0}, "on_each_pair's_order": {"agree": 1, "disagree": 0}, "mean_difference": -0.205, "mean_absolute_difference_as_percent_of_the_mean_size": 29.9, "mean_absolute_difference_in_changes_between_members_as_percent_of_their_mean_size": 128.6}}}, {"quantity": "the top's height over the separated reactants, with the site neutral, any molecule in the gas and any carrier at the band edge of Si, in eV", "methods_and_checks": ["Plane-wave PAW DFT, with waves that fade out about a cutoff of 510 eV and end at 561, the one k-point (¼, ¼, ¼) and 0.01 eV of Gaussian smearing. A learned potential proposed each route, and r²SCAN and HSE06 each relaxed its ends and its elastic band, unless a member's note says otherwise. The other hybrids are single points on HSE06's path, and the other functionals on r²SCAN's. Each member has its own lowest route, so the partner atoms can differ, as well as what the series changes. A route has a start and an end. Each is this route's own local minimum, with the reactants or the products side by side, and their lowest form can lie well under it. A site alone was relaxed once from the clean stack's structure, with no search for lower forms. Against 10 measured activation energies of H₂'s reaction with dangling bonds and of the H's loss, with zero-point terms, HSE06 was 0.35 eV off on average (16% of their size). That missed our marks, but beat predicting no change between like cases. The others' mean misses were: HISS 0.36 eV (17%), r²SCAN 0.39 eV (18%). At the Si and Ge of a channel, its barriers counted from H₂ in the gas were on average 0.33 eV too low (21%), and its energies to free an H atom 0.48 eV too high (18%). Some of the measured barriers count from H₂ dissolved in the oxide, which could move that first error by 0.1 eV (6%) either way. Those are all in Si, SiGe, SiC or SiO₂, and no other material's, passivant's or step's energy was checked."], "members": [{"member": "a dangling bond on Si, backed by three O, at H141, 2.6 Å into the amorphous SiO₂ from interface 1, Si(001) under SiO₂", "note": "In HSE06 and r²SCAN the step between the relaxed ends differs from its name, as Si140–O258 is bonded at both ends. In r²SCAN another route's end, with the products placed otherwise, lies 0.13 eV under this one's, so the barrier from there is that much higher.", "HSE06": 0.54, "HISS": 0.59, "LC-ωPBE": 0.71, "r²SCAN": 0.16, "r²SCAN+rVV10": -0.05}, {"member": "a dangling bond on Si, backed by three Si (a model of the Pb1 centre), at H139, 1.1 Å into the Si from interface 2, Si(001) under SiO₂", "note": "In HSE06 and r²SCAN the H that is given off ends bonded to Si169, and not as a free atom.", "HSE06": 1.14, "HISS": 1.28, "LC-ωPBE": 1.38, "r²SCAN": 0.83, "r²SCAN+rVV10": 0.62, "RPBE": 1.33}, {"member": "a dangling bond on Si, backed by two O and one Si, at H134, 0.9 Å into the amorphous SiO₂ from interface 1, Si(001) under SiO₂", "note": "In HSE06 and r²SCAN the step between the relaxed ends differs from its name, as Si133–O256 also breaks and Si120–O256 also forms.", "HSE06": 0.59, "HISS": 0.65, "LC-ωPBE": 0.78, "r²SCAN": 0.25, "r²SCAN+rVV10": 0.04, "RPBE": 0.83}], "agreement": {"margin": 0.05, "all methods": {"on_each_member's_sign": {"agree": 1, "disagree": 0, "too_close_to_tell": 2}, "on_each_pair's_order": {"agree": 2, "disagree": 0, "too_close_to_tell": 1}}, "HISS against HSE06": {"on_each_member's_sign": {"agree": 3, "disagree": 0}, "on_each_pair's_order": {"agree": 2, "disagree": 0, "too_close_to_tell": 1}, "mean_difference": 0.0833, "mean_absolute_difference_as_percent_of_the_mean_size": 11.0, "mean_absolute_difference_in_changes_between_members_as_percent_of_their_mean_size": 15.0}, "LC-ωPBE against HSE06": {"on_each_member's_sign": {"agree": 3, "disagree": 0}, "on_each_pair's_order": {"agree": 2, "disagree": 0, "too_close_to_tell": 1}, "mean_difference": 0.2, "mean_absolute_difference_as_percent_of_the_mean_size": 26.4, "mean_absolute_difference_in_changes_between_members_as_percent_of_their_mean_size": 11.7}, "r²SCAN against HSE06": {"on_each_member's_sign": {"agree": 3, "disagree": 0}, "on_each_pair's_order": {"agree": 2, "disagree": 0, "too_close_to_tell": 1}, "mean_difference": -0.343, "mean_absolute_difference_as_percent_of_the_mean_size": 45.4, "mean_absolute_difference_in_changes_between_members_as_percent_of_their_mean_size": 11.7}, "r²SCAN+rVV10 against HSE06": {"on_each_member's_sign": {"agree": 1, "disagree": 0, "too_close_to_tell": 2}, "on_each_pair's_order": {"agree": 2, "disagree": 0, "too_close_to_tell": 1}, "mean_difference": -0.553, "mean_absolute_difference_as_percent_of_the_mean_size": 73.1, "mean_absolute_difference_in_changes_between_members_as_percent_of_their_mean_size": 11.7}, "RPBE against HSE06": {"on_each_member's_sign": {"agree": 2, "disagree": 0}, "on_each_pair's_order": {"agree": 1, "disagree": 0}, "mean_difference": 0.215, "mean_absolute_difference_as_percent_of_the_mean_size": 24.9, "mean_absolute_difference_in_changes_between_members_as_percent_of_their_mean_size": 9.1}}}]}